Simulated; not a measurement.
{"material": "amorphous SiO₂/largely crystalline HfO₂ with an oxide layer of 75% Ti and 25% Nb", "family": "dipole layers between amorphous silica and largely crystalline hafnia", "design": {"dopant": "Ti", "codopant": "Nb", "share": 25}, "added_cations_1e14_per_cm2": {"Nb": 1.81, "Ti": 5.44}, "method": "Learned potentials made this structure. NEP89 quenched the two films, and PET-MAD relaxed them, and then, with every mass set to 25 u, melted the middle of the stack at 5000 K, held it at 3200 K for 4.5 ps, cooled it to 1400 K in 9 ps and then to 100 K, and relaxed it. r²SCAN at 500 eV (PAW, Γ point, dipole correction) then relaxed it for up to 12 steps, towards 0.12 eV/Å. Atoms tagged 0 stayed where the potentials put them, and those tagged 2 moved as one body. The undoped stacks' and crystalline oxides' values were calculated beforehand in the DFT code, with the same PAW files. A threshold shift is the vacuum step of a blank, which is the same stack with a layer of HfO₂, less this stack's.", "check_against_measurements": "This method missed its check: for six elements, differences between mean shifts were 0.32 V off, where 0.25 was allowed and predicting no change gives 0.44. That supports a large change's direction, and not its size. The other quantities are unchecked. No measured shift was compared for Nb. Measured with Ti alone, in other stacks: about +0.25 V for 1 nm of its oxide (Maeng et al., Applied Physics Letters 96, 082905, 2010).", "limits": "There is no silicon channel, gate metal or fixed charge, and the layer was put at the interface by hand. The potentials have no explicit long-range electrostatics. PET-MAD's energies favour large dipoles more than r²SCAN's do, so it probably exaggerates differences between layers. The slab's free faces can set its gap. The melt's height is fixed by an assumed volume for each oxide, which the added thickness mostly repeats.", "note": "This is one small glass. Its step scatters from glass to glass by 0.6 to 1.2 V, depending on the layer, so only the mean of many is a prediction. A state's shares are as the DFT code divides it among the atoms, and another division would give other shares.", "zero_of_the_shifts": "The blank only adds HfO₂ to HfO₂, which should shift nothing, yet its vacuum step lies 0.26 ± 0.05 V from that of the stack with no layer, for an unknown cause. So the zero of these shifts is unsure by about that much, and those from the blank were mostly more negative than the measured ones. This layer's mean shift is negative from the blank and positive from the stack with no layer, so the calculation doesn't show which way it moves a threshold.", "threshold_shift_of_all_cells_V": {"mean": -0.107, "standard_error": 0.066, "cells": 125, "mean_from_the_stack_with_no_layer": 0.155}, "r2SCAN": {"vacuum_step_hafnia_less_silica_eV": -0.77, "slab_gap_eV": 3.11, "highest_filled_state_shares": {"O": 0.94, "Si": 0.0, "Hf": 0.06, "Ti": 0.0, "Nb": 0.0}, "lowest_empty_state_shares": {"O": 0.2, "Si": 0.0, "Hf": 0.05, "Ti": 0.74, "Nb": 0.01}, "threshold_shift_V": -1.02, "largest_force_left_eV_per_angstrom": 0.079, "dopants": {"Nb": {"effective_coordination_number": 4.52, "oxygen_bond_angstrom": 1.914, "share_of_its_oxygens_on_Si": 0.0, "share_of_its_oxygens_on_Hf": 0.6}, "Ti": {"effective_coordination_number": 4.7, "oxygen_bond_angstrom": 1.884, "share_of_its_oxygens_on_Si": 0.0, "share_of_its_oxygens_on_Hf": 0.71}}, "Si_O_Si_bridges": 48, "oxygens_on_one_Si": 0, "O_O_bonds": 0}, "structure_from_the_learned_potentials": {"cell_angstrom": [10.5, 10.5, 29.0], "elements": "O O Si O Si O Si O O O O Si O Si O O Si O O O O O O Si O O O O Si O O O Si Si Si O O Si O O Si O Si O O Si Si O O Si O Si Si O Si Si O O O O O O O O O O O Si O O Si Si Hf O O Hf O Hf Hf O O O O O O Hf O Hf O O O O O Hf Hf O Hf Hf O O Hf Hf O O Hf Hf Hf O O Hf O Hf O O O O O O Hf Hf O O O Hf O Hf O O O O O O O O O O O O Hf O O O Hf Hf Ti O Ti O O O O O O O O O O O O Nb O Ti Nb Ti Ti O O Ti O", "tags": "1110001100010010101011111100111101111010010011000101000010111001101101012222221122122222112122221221112112112121112222121212112111211111211211211111111111111111111111111", "positions_angstrom": [[7.105, 2.662, 10.319], [3.513, 5.556, 9.841], [0.595, 6.215, 10.786], [10.055, 2.446, 8.892], [4.059, 4.326, 5.942], [10.076, 6.903, 7.734], [3.423, 6.131, 11.349], [8.044, 1.311, 12.408], [9.13, 8.247, 5.855], [6.52, 6.773, 7.697], [8.006, 0.011, 5.787], [4.372, 8.812, 10.534], [5.602, 4.932, 5.876], [1.937, 6.441, 5.634], [1.164, 7.303, 9.694], [5.473, 0.71, 6.524], [6.358, 5.391, 11.865], [7.048, 4.171, 7.929], [7.25, 6.735, 12.153], [9.766, 10.467, 7.64], [8.994, 0.401, 10.106], [5.605, 8.064, 9.845], [3.545, 9.479, 9.296], [3.057, 0.527, 9.229], [4.872, 3.455, 9.255], [9.83, 6.888, 11.539], [3.003, 5.303, 5.096], [2.064, 6.485, 7.259], [9.016, 0.149, 11.687], [6.954, 3.993, 12.528], [2.103, 3.39, 9.268], [4.728, 5.545, 12.194], [3.913, 1.186, 6.368], [8.384, 7.622, 11.342], [6.426, 3.833, 9.389], [4.767, 9.908, 11.673], [1.86, 5.839, 11.78], [9.46, 9.825, 6.15], [6.528, 5.198, 10.26], [7.665, 1.368, 7.982], [1.809, 9.397, 5.891], [8.082, 7.749, 9.734], [6.841, 5.403, 6.873], [6.835, 9.361, 7.9], [3.31, 1.594, 18.032], [0.574, 3.328, 9.825], [6.793, 7.977, 8.756], [0.389, 10.054, 5.366], [3.007, 0.001, 5.659], [4.278, 0.957, 11.697], [3.948, 2.685, 5.65], [3.475, 4.203, 8.97], [1.074, 7.456, 8.094], [0.328, 6.162, 5.329], [9.141, 1.09, 8.656], [9.542, 6.713, 6.207], [4.689, 8.078, 15.725], [3.537, 4.511, 7.423], [4.118, 1.326, 10.141], [1.176, 1.32, 16.569], [0.069, 4.852, 10.049], [3.166, 1.264, 7.814], [1.465, 8.93, 7.454], [0.67, 2.616, 11.288], [3.519, 7.732, 11.35], [2.218, 7.992, 5.129], [0.094, 0.288, 12.22], [6.909, 2.457, 11.938], [8.254, 5.712, 6.094], [1.59, 0.566, 9.956], [6.946, 0.243, 7.03], [1.302, 1.133, 11.47], [9.772, 8.87, 23.467], [2.768, 2.372, 21.898], [8.017, 4.776, 23.893], [8.02, 0.962, 22.378], [9.766, 2.375, 21.895], [4.519, 0.962, 22.381], [2.879, 2.525, 19.774], [9.577, 9.24, 17.994], [2.768, 7.62, 21.882], [1.02, 10.014, 23.899], [8.026, 6.497, 20.233], [8.023, 10.019, 23.899], [9.77, 5.093, 22.079], [6.27, 8.871, 23.471], [6.268, 10.347, 22.089], [1.021, 6.208, 22.361], [8.605, 4.322, 16.4], [8.099, 1.16, 20.253], [4.516, 10.018, 23.904], [0.841, 6.83, 16.535], [9.775, 7.621, 21.879], [2.77, 3.626, 23.48], [6.269, 3.629, 23.475], [8.017, 2.333, 23.85], [2.686, 8.012, 19.748], [9.768, 3.627, 23.477], [9.771, 10.347, 22.083], [6.719, 9.885, 14.394], [2.705, 7.791, 16.349], [8.017, 5.148, 18.6], [4.521, 2.331, 23.855], [9.512, 6.603, 18.14], [6.224, 7.751, 19.727], [1.02, 0.961, 22.377], [9.67, 2.468, 19.832], [0.994, 8.997, 19.96], [1.02, 7.572, 23.837], [9.806, 7.951, 19.756], [1.02, 4.77, 23.895], [10.139, 2.858, 16.633], [1.039, 1.718, 20.156], [6.178, 6.11, 18.478], [6.27, 5.094, 22.073], [8.022, 7.578, 23.832], [6.265, 2.373, 21.894], [2.771, 5.091, 22.081], [0.976, 5.474, 18.071], [8.02, 6.211, 22.359], [7.966, 3.751, 20.08], [4.521, 4.775, 23.895], [2.842, 6.635, 18.127], [2.769, 8.869, 23.469], [7.937, 9.058, 19.832], [4.567, 10.397, 18.493], [1.015, 2.328, 23.852], [10.03, 4.033, 18.618], [6.079, 8.927, 17.972], [0.934, 6.457, 20.071], [6.272, 7.624, 21.88], [2.434, 4.332, 19.095], [9.494, 9.675, 14.904], [2.737, 1.146, 12.237], [3.626, 2.925, 15.13], [4.413, 6.505, 20.239], [4.523, 7.577, 23.832], [6.382, 0.914, 18.508], [6.344, 2.508, 19.731], [2.77, 10.345, 22.086], [3.055, 6.185, 15.094], [4.505, 1.213, 20.24], [4.52, 6.21, 22.36], [9.785, 8.15, 16.378], [6.914, 3.713, 16.044], [7.102, 2.174, 15.184], [8.024, 0.551, 14.984], [4.719, 3.745, 19.846], [7.788, 7.673, 15.967], [5.887, 4.841, 15.041], [8.48, 9.142, 11.958], [5.433, 1.878, 12.343], [9.28, 1.527, 18.069], [4.537, 9.008, 20.022], [7.665, 10.403, 16.63], [1.173, 9.088, 15.844], [3.026, 9.128, 17.952], [4.271, 4.647, 17.112], [1.102, 4.104, 16.584], [3.174, 1.38, 16.015], [6.679, 3.556, 17.903], [0.62, 0.246, 15.138], [6.341, 8.849, 15.96], [4.079, 4.769, 15.348], [4.261, 5.219, 18.814], [9.738, 1.675, 14.996], [2.352, 0.454, 14.572], [8.064, 10.478, 18.546], [4.627, 0.25, 16.336]]}, "structure_after_r2SCAN": {"cell_angstrom": [10.5, 10.5, 29.0], "elements": "O O Si O Si O Si O O O O Si O Si O O Si O O O O O O Si O O O O Si O O O Si Si Si O O Si O O Si O Si O O Si Si O O Si O Si Si O Si Si O O O O O O O O O O O Si O O Si Si Hf O O Hf O Hf Hf O O O O O O Hf O Hf O O O O O Hf Hf O Hf Hf O O Hf Hf O O Hf Hf Hf O O Hf O Hf O O O O O O Hf Hf O O O Hf O Hf O O O O O O O O O O O O Hf O O O Hf Hf Ti O Ti O O O O O O O O O O O O Nb O Ti Nb Ti Ti O O Ti O", "tags": "1110001100010010101011111100111101111010010011000101000010111001101101012222221122122222112122221221112112112121112222121212112111211111211211211111111111111111111111111", "positions_angstrom": [[7.069, 2.672, 10.319], [3.489, 5.576, 9.817], [0.584, 6.219, 10.79], [10.055, 2.446, 8.892], [4.059, 4.326, 5.942], [10.076, 6.903, 7.734], [3.406, 6.16, 11.323], [7.955, 1.318, 12.395], [9.13, 8.247, 5.855], [6.52, 6.773, 7.697], [8.006, 0.011, 5.787], [4.373, 8.82, 10.509], [5.602, 4.932, 5.876], [1.937, 6.441, 5.634], [1.155, 7.299, 9.69], [5.473, 0.71, 6.524], [6.332, 5.409, 11.851], [7.048, 4.171, 7.929], [7.247, 6.735, 12.142], [9.766, 10.467, 7.64], [8.941, 0.404, 10.1], [5.592, 8.045, 9.828], [3.556, 9.507, 9.279], [3.023, 0.539, 9.239], [4.855, 3.459, 9.256], [9.825, 6.911, 11.536], [3.003, 5.303, 5.096], [2.064, 6.485, 7.259], [8.942, 0.164, 11.686], [6.899, 4.011, 12.535], [2.087, 3.398, 9.249], [4.712, 5.588, 12.151], [3.913, 1.186, 6.368], [8.372, 7.63, 11.338], [6.407, 3.845, 9.386], [4.81, 9.919, 11.625], [1.854, 5.851, 11.776], [9.46, 9.825, 6.15], [6.519, 5.209, 10.249], [7.665, 1.368, 7.982], [1.809, 9.397, 5.891], [8.082, 7.753, 9.729], [6.841, 5.403, 6.873], [6.835, 9.361, 7.9], [2.758, 1.825, 18.126], [0.574, 3.322, 9.841], [6.793, 7.977, 8.756], [0.389, 10.054, 5.366], [3.007, 0.001, 5.659], [4.244, 0.94, 11.713], [3.948, 2.685, 5.65], [3.461, 4.21, 8.97], [1.074, 7.456, 8.094], [0.328, 6.162, 5.329], [9.141, 1.09, 8.656], [9.542, 6.713, 6.207], [4.149, 8.254, 15.829], [3.537, 4.511, 7.423], [4.038, 1.366, 10.175], [0.638, 1.461, 16.717], [0.059, 4.844, 10.072], [3.166, 1.264, 7.814], [1.465, 8.93, 7.454], [0.708, 2.607, 11.299], [3.49, 7.76, 11.32], [2.218, 7.992, 5.129], [0.005, 0.308, 12.215], [6.844, 2.478, 11.934], [8.254, 5.712, 6.094], [1.557, 0.547, 9.973], [6.946, 0.243, 7.03], [1.27, 1.094, 11.506], [9.192, 9.146, 23.575], [2.188, 2.649, 22.006], [7.437, 5.053, 24.002], [7.44, 1.239, 22.487], [9.186, 2.651, 22.003], [3.939, 1.239, 22.49], [2.312, 2.747, 19.881], [9.019, 9.417, 18.079], [2.188, 7.896, 21.99], [0.44, 10.291, 24.007], [7.462, 6.747, 20.332], [7.443, 10.295, 24.008], [9.19, 5.369, 22.187], [5.69, 9.148, 23.579], [5.688, 10.623, 22.198], [0.441, 6.484, 22.47], [8.099, 4.459, 16.456], [7.52, 1.398, 20.358], [3.936, 10.294, 24.012], [0.286, 6.992, 16.623], [9.195, 7.897, 21.987], [2.19, 3.902, 23.588], [5.689, 3.905, 23.583], [7.437, 2.609, 23.959], [2.096, 8.24, 19.849], [9.188, 3.903, 23.585], [9.191, 10.623, 22.191], [6.205, 10.038, 14.48], [2.162, 7.957, 16.445], [7.44, 5.373, 18.728], [3.941, 2.607, 23.963], [8.942, 6.794, 18.236], [5.641, 7.986, 19.831], [0.44, 1.238, 22.485], [9.093, 2.694, 19.947], [0.413, 9.236, 20.058], [0.44, 7.848, 23.946], [9.239, 8.174, 19.85], [0.44, 5.047, 24.003], [9.608, 3.024, 16.751], [0.467, 1.964, 20.27], [5.607, 6.324, 18.614], [5.69, 5.37, 22.182], [7.442, 7.854, 23.941], [5.685, 2.65, 22.003], [2.191, 5.367, 22.189], [0.409, 5.662, 18.177], [7.44, 6.488, 22.468], [7.388, 3.987, 20.202], [3.941, 5.051, 24.004], [2.278, 6.835, 18.229], [2.189, 9.145, 23.578], [7.359, 9.302, 19.92], [3.99, 10.604, 18.598], [0.435, 2.604, 23.96], [9.465, 4.235, 18.727], [5.483, 9.132, 18.072], [0.362, 6.704, 20.167], [5.692, 7.9, 21.989], [1.87, 4.561, 19.239], [8.966, 9.842, 15.006], [2.704, 1.02, 12.288], [3.14, 3.122, 15.215], [3.832, 6.75, 20.346], [3.943, 7.854, 23.941], [5.813, 1.121, 18.607], [5.771, 2.731, 19.829], [2.19, 10.622, 22.194], [2.549, 6.353, 15.178], [3.933, 1.45, 20.341], [3.94, 6.486, 22.468], [9.24, 8.323, 16.474], [6.415, 3.856, 16.126], [6.599, 2.331, 15.227], [7.506, 0.695, 15.075], [4.153, 3.97, 19.948], [7.226, 7.86, 16.088], [5.391, 5.0, 15.135], [8.429, 9.148, 11.958], [5.37, 1.907, 12.339], [8.732, 1.716, 18.188], [3.957, 9.254, 20.138], [7.109, 10.593, 16.727], [0.658, 9.248, 15.913], [2.464, 9.323, 18.046], [3.74, 4.846, 17.236], [0.594, 4.248, 16.733], [2.627, 1.606, 16.116], [6.154, 3.755, 17.997], [0.092, 0.43, 15.276], [5.786, 9.033, 16.064], [3.585, 4.956, 15.477], [3.673, 5.444, 18.941], [9.212, 1.84, 15.119], [1.753, 0.768, 14.628], [7.499, 10.706, 18.648], [4.038, 0.435, 16.402]]}, "run_times": ["melt and quench of 2 cells with the learned potential PET-MAD, 64 runs (169 atoms): 2,472 to 5,498 s each on 4 vCPUs (AMD EPYC, Intel Xeon).", "r²SCAN relaxation, 127 runs (169 atoms): 113 to 826 s each on 16 vCPUs (AMD EPYC, Intel Xeon).", "HSE06 single point, 4 runs (169 atoms): 507 to 950 s each on 16 vCPUs (AMD EPYC, Intel Xeon)."]}